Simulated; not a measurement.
{"formula": "Nd2MgTiO6", "space_group": "P2_1/c", "property": "infrared spectrum", "method": {"name": "r²SCAN, from the harmonic vibrations at Γ and the Born charges", "program": "our DFT code", "known_error": "In our tests of r²SCAN on 200 measured infrared and Raman lines of 41 crystals, half of the frequencies were within 1.6% and nine in ten within 7%, soft ones worst, but no intensity was compared with a measurement; none of those tests used our PAW files with 4f in the core."}, "notes": ["By symmetry, the optical modes are 12Ag + 12Bg, seen in Raman spectra alone; and 17Au + 16Bu, seen in infrared spectra alone.", "Only a few kinds of bond are examined in naming a mode's motion, so it may also stretch others.", "The lines are at their harmonic, transverse frequencies. Stability away from Γ wasn't calculated. Intensities are areas, averaged over directions and for a mole of the formula as it's written. A relative one has the largest as 100, and is null where symmetry forbids the line. Brackets give the direction of the field that is absorbed. Only the main shares of the kinetic energy are given.", "The remaining notes are on the crystal's structure and ground state.", "Nd is calculated as trivalent, with its 4f electrons held in the core, so their moment and levels are left out. Its PAW file is pslibrary's, regenerated with an added f projector that was set by agreement with VASP.", "The gap in r²SCAN is usually too narrow, but the 4f levels that are left out, above all Pr's and Tb's, can really lie inside a wide gap, and make the real one narrower still."], "values": {"infrared_active_lines": 33, "strongest_line_cm-1": 362, "its_intensity_km_per_mol": 1297, "total_intensity_km_per_mol": 10755, "highest_polar_longitudinal_frequency_cm-1": 685, "lines": [{"frequency_cm-1": 92, "symmetry": "Au (∥ b)", "relative_intensity": 0, "raman_active": false, "kinetic_energy": "Nd 88%"}, {"frequency_cm-1": 103, "symmetry": "Au (∥ b)", "relative_intensity": 0, "raman_active": false, "kinetic_energy": "Nd 86%"}, {"frequency_cm-1": 107, "symmetry": "Ag", "relative_intensity": null, "raman_active": true, "kinetic_energy": "Nd 94%"}, {"frequency_cm-1": 107, "symmetry": "Bu (⊥ b)", "relative_intensity": 1, "raman_active": false, "kinetic_energy": "Nd 85%"}, {"frequency_cm-1": 114, "symmetry": "Bg", "relative_intensity": null, "raman_active": true, "kinetic_energy": "Nd 97%"}, {"frequency_cm-1": 138, "symmetry": "Ag", "relative_intensity": null, "raman_active": true, "kinetic_energy": "Nd 85%, O 15%"}, {"frequency_cm-1": 141, "symmetry": "Ag", "relative_intensity": null, "raman_active": true, "kinetic_energy": "Nd 97%"}, {"frequency_cm-1": 154, "symmetry": "Bg", "relative_intensity": null, "raman_active": true, "kinetic_energy": "Nd 97%"}, {"frequency_cm-1": 168, "symmetry": "Bg", "relative_intensity": null, "raman_active": true, "kinetic_energy": "Nd 91%"}, {"frequency_cm-1": 180, "symmetry": "Bu (⊥ b)", "relative_intensity": 57, "raman_active": false, "kinetic_energy": "O 55%, Nd 29%"}, {"frequency_cm-1": 186, "symmetry": "Bu (⊥ b)", "relative_intensity": 69, "raman_active": false, "kinetic_energy": "O 51%, Nd 32%"}, {"frequency_cm-1": 195, "symmetry": "Au (∥ b)", "relative_intensity": 10, "raman_active": false, "kinetic_energy": "O 48%, Ti 27%"}, {"frequency_cm-1": 202, "symmetry": "Au (∥ b)", "relative_intensity": 53, "raman_active": false, "kinetic_energy": "O 52%, Nd 30%"}, {"frequency_cm-1": 209, "symmetry": "Bu (⊥ b)", "relative_intensity": 0, "raman_active": false, "kinetic_energy": "Ti 39%, O 32%, Mg 22%"}, {"frequency_cm-1": 210, "symmetry": "Bg", "relative_intensity": null, "raman_active": true, "kinetic_energy": "O 99%"}, {"frequency_cm-1": 231, "symmetry": "Ag", "relative_intensity": null, "raman_active": true, "kinetic_energy": "O 81%, Nd 19%"}, {"frequency_cm-1": 234, "symmetry": "Au (∥ b)", "relative_intensity": 2, "raman_active": false, "kinetic_energy": "Ti 56%, O 37%"}, {"frequency_cm-1": 250, "symmetry": "Bg", "relative_intensity": null, "raman_active": true, "kinetic_energy": "O 98%"}, {"frequency_cm-1": 278, "symmetry": "Au (∥ b)", "relative_intensity": 37, "raman_active": false, "kinetic_energy": "O 59%, Mg 20%, Ti 19%"}, {"frequency_cm-1": 291, "symmetry": "Bu (⊥ b)", "relative_intensity": 35, "raman_active": false, "kinetic_energy": "O 70%, Mg 16%"}, {"frequency_cm-1": 297, "symmetry": "Au (∥ b)", "relative_intensity": 7, "raman_active": false, "kinetic_energy": "Mg 51%, O 41%"}, {"frequency_cm-1": 298, "symmetry": "Ag", "relative_intensity": null, "raman_active": true, "kinetic_energy": "O 99%"}, {"frequency_cm-1": 309, "symmetry": "Bu (⊥ b)", "relative_intensity": 66, "raman_active": false, "kinetic_energy": "O 49%, Ti 28%, Mg 21%"}, {"frequency_cm-1": 311, "symmetry": "Au (∥ b)", "relative_intensity": 25, "raman_active": false, "kinetic_energy": "O 76%, Ti 19%"}, {"frequency_cm-1": 334, "symmetry": "Ag", "relative_intensity": null, "raman_active": true, "kinetic_energy": "O 98%"}, {"frequency_cm-1": 335, "symmetry": "Bg", "relative_intensity": null, "raman_active": true, "kinetic_energy": "O 94%"}, {"frequency_cm-1": 339, "symmetry": "Bu (⊥ b)", "relative_intensity": 67, "raman_active": false, "kinetic_energy": "O 36%, Ti 30%, Mg 29%"}, {"frequency_cm-1": 346, "symmetry": "Au (∥ b)", "relative_intensity": 3, "raman_active": false, "kinetic_energy": "O 54%, Mg 42%", "motion": "stretches Mg–O"}, {"frequency_cm-1": 350, "symmetry": "Bu (⊥ b)", "relative_intensity": 47, "raman_active": false, "kinetic_energy": "O 61%, Mg 27%"}, {"frequency_cm-1": 358, "symmetry": "Bu (⊥ b)", "relative_intensity": 66, "raman_active": false, "kinetic_energy": "O 69%, Mg 15%"}, {"frequency_cm-1": 362, "symmetry": "Au (∥ b)", "relative_intensity": 100, "raman_active": false, "kinetic_energy": "O 46%, Mg 32%, Ti 23%"}, {"frequency_cm-1": 366, "symmetry": "Au (∥ b)", "relative_intensity": 3, "raman_active": false, "kinetic_energy": "O 62%, Ti 17%"}, {"frequency_cm-1": 377, "symmetry": "Ag", "relative_intensity": null, "raman_active": true, "kinetic_energy": "O 99%"}, {"frequency_cm-1": 393, "symmetry": "Bu (⊥ b)", "relative_intensity": 23, "raman_active": false, "kinetic_energy": "Mg 54%, Ti 37%"}, {"frequency_cm-1": 396, "symmetry": "Au (∥ b)", "relative_intensity": 1, "raman_active": false, "kinetic_energy": "Mg 60%, Ti 33%", "motion": "stretches Mg–O"}, {"frequency_cm-1": 396, "symmetry": "Bg", "relative_intensity": null, "raman_active": true, "kinetic_energy": "O 98%"}, {"frequency_cm-1": 401, "symmetry": "Bu (⊥ b)", "relative_intensity": 61, "raman_active": false, "kinetic_energy": "O 48%, Ti 28%, Mg 23%"}, {"frequency_cm-1": 414, "symmetry": "Bu (⊥ b)", "relative_intensity": 2, "raman_active": false, "kinetic_energy": "Mg 59%, O 20%, Ti 19%", "motion": "stretches Mg–O"}, {"frequency_cm-1": 454, "symmetry": "Au (∥ b)", "relative_intensity": 10, "raman_active": false, "kinetic_energy": "O 49%, Ti 25%, Mg 22%"}, {"frequency_cm-1": 456, "symmetry": "Ag", "relative_intensity": null, "raman_active": true, "kinetic_energy": "O 100%"}, {"frequency_cm-1": 463, "symmetry": "Ag", "relative_intensity": null, "raman_active": true, "kinetic_energy": "O 100%"}, {"frequency_cm-1": 466, "symmetry": "Bg", "relative_intensity": null, "raman_active": true, "kinetic_energy": "O 99%"}, {"frequency_cm-1": 476, "symmetry": "Bg", "relative_intensity": null, "raman_active": true, "kinetic_energy": "O 100%", "motion": "stretches Ti–O and Mg–O"}, {"frequency_cm-1": 480, "symmetry": "Bu (⊥ b)", "relative_intensity": 2, "raman_active": false, "kinetic_energy": "O 77%"}, {"frequency_cm-1": 482, "symmetry": "Ag", "relative_intensity": null, "raman_active": true, "kinetic_energy": "O 100%", "motion": "stretches Ti–O"}, {"frequency_cm-1": 493, "symmetry": "Ag", "relative_intensity": null, "raman_active": true, "kinetic_energy": "O 100%", "motion": "stretches Ti–O and Mg–O"}, {"frequency_cm-1": 494, "symmetry": "Au (∥ b)", "relative_intensity": 2, "raman_active": false, "kinetic_energy": "O 84%, Mg 16%", "motion": "stretches Mg–O"}, {"frequency_cm-1": 514, "symmetry": "Bu (⊥ b)", "relative_intensity": 0, "raman_active": false, "kinetic_energy": "O 92%", "motion": "stretches Ti–O"}, {"frequency_cm-1": 528, "symmetry": "Bg", "relative_intensity": null, "raman_active": true, "kinetic_energy": "O 100%"}, {"frequency_cm-1": 530, "symmetry": "Au (∥ b)", "relative_intensity": 19, "raman_active": false, "kinetic_energy": "O 95%", "motion": "stretches Ti–O and Mg–O"}, {"frequency_cm-1": 538, "symmetry": "Au (∥ b)", "relative_intensity": 4, "raman_active": false, "kinetic_energy": "O 93%", "motion": "stretches Ti–O and Mg–O"}, {"frequency_cm-1": 543, "symmetry": "Bu (⊥ b)", "relative_intensity": 34, "raman_active": false, "kinetic_energy": "O 95%", "motion": "stretches Ti–O and Mg–O"}, {"frequency_cm-1": 559, "symmetry": "Bu (⊥ b)", "relative_intensity": 22, "raman_active": false, "kinetic_energy": "O 94%", "motion": "stretches Ti–O and Mg–O"}, {"frequency_cm-1": 597, "symmetry": "Au (∥ b)", "relative_intensity": 0, "raman_active": false, "kinetic_energy": "O 69%, Ti 25%", "motion": "stretches Ti–O"}, {"frequency_cm-1": 622, "symmetry": "Bg", "relative_intensity": null, "raman_active": true, "kinetic_energy": "O 98%", "motion": "stretches Ti–O and Mg–O"}, {"frequency_cm-1": 693, "symmetry": "Bg", "relative_intensity": null, "raman_active": true, "kinetic_energy": "O 100%", "motion": "stretches Ti–O and Mg–O"}, {"frequency_cm-1": 706, "symmetry": "Ag", "relative_intensity": null, "raman_active": true, "kinetic_energy": "O 100%", "motion": "stretches Ti–O and Mg–O"}]}, "structure": {"cell": {"a": 5.462, "b": 5.613, "c": 9.507, "beta": 125.05}, "sites": [["Nd", "4e", 0.2374, 0.051, 0.7493], ["Mg", "2a", 0, 0, 0], ["Ti", "2d", 0.5, 0, 0.5], ["O", "4e", 0.1683, 0.1997, 0.4545], ["O", "4e", 0.2527, 0.7137, 0.4516], ["O", "4e", 0.345, 0.0254, 0.2567]], "relaxed_in": "r²SCAN", "starting_structure": "a calculated one from the Open Quantum Materials Database"}, "ground_state": {"method": "r²SCAN", "program": "our DFT code", "energy_above_hull_meV_per_atom": 0, "magnetic_order_without_4f_moments": "none"}, "notes_on_the_results": {"notes": ["The Born charges, as means over directions and each element's atoms, are 4.04 for Nd, 2.42 for Mg, 5.09 for Ti and −2.60 for O. A line's dipole needn't follow from the mean Born charges, since their principal values run from −3.53 to −1.89 for O."]}, "run_times": {"this_property": ["Our DFT code, r²SCAN DFPT Γ-point phonons, permittivity and Born charges with their ground state (20 atoms, 36 k-points, 144-point k-mesh for the field's response in a reduced basis): 11 min on 16 vCPUs (Intel Xeon)."]}}